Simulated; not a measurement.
{"formula": "Rh4SbAs3", "space_group": "Pm", "property": "plasma frequency and Fermi velocity", "method": {"name": "r²SCAN", "program": "The DFT code and BoltzTraP2 26.3.1", "known_error": "In our tests on 28 metals, its plasma frequencies missed the measured ones by 13% in the median and were mostly too high, most of all in the magnets Fe and FeSn, at 1.7 and 2.6 times the measured."}, "notes": ["BoltzTraP2 interpolated the bands from 1131 irreducible k-points. The sums over the Fermi surface are at 300 K, without spin–orbit coupling. The plasma frequency is Drude's, unscreened. All electrons are taken to have one mean free path λ, which isn't calculated. Correlations that make electrons heavier are left out."], "structure": {"cell": {"a": 5.756, "b": 3.67, "c": 6.214, "beta": 90.1}, "sites": [["Rh", "1a", 0, 0, 0], ["Rh", "1a", 0.4897, 0, 0.9053], ["Rh", "1b", 0.0079, 0.5, 0.4043], ["Rh", "1b", 0.4872, 0.5, 0.533], ["Sb", "1a", 0.6861, 0, 0.2983], ["As", "1a", 0.1876, 0, 0.6255], ["As", "1b", 0.2891, 0.5, 0.1164], ["As", "1b", 0.791, 0.5, 0.7974]], "relaxed_in": "r²SCAN", "starting_structure": "a calculated one from the Open Quantum Materials Database"}, "values": {"plasma_frequency_eV": 2.88, "rms_fermi_velocity_1e5_m_per_s": 3.42, "resistivity_times_mean_free_path_1e-16_ohm_m2": 23.4, "lowest_plasma_frequency_eV": 2.49, "highest_plasma_frequency_eV": 3.14, "resistivity_times_mean_free_path_along_best_axis_1e-16_ohm_m2": 20.5, "resistivity_times_mean_free_path_along_worst_axis_1e-16_ohm_m2": 30.2}, "ground_state": {"method": "r²SCAN", "program": "dft", "energy_above_hull_meV_per_atom": 40, "magnetic_order": "none"}, "notes_on_the_results": {"notes": ["The plasma frequency is 3.14 eV along b, 2.98 at 5° from c and 2.49 at 5° from the normal to the bc plane, with a root mean square of 2.88. On their own k-mesh, these sums have 0.45 states per eV and atom at the Fermi level.", "The resistivity times λ is 20.5 × 10⁻¹⁶ Ω m² along b, 21.5 at 3° from c and 30.2 at 3° from the normal to the bc plane, with a harmonic mean of 23.4."]}, "run_times": {"this_property": ["r²SCAN single point with band energies, 5 runs (8 atoms, 350 k-points): from 14 s (bands at 155 k-points) to 32 s (bands at 1,131 k-points) on 16 vCPUs (AMD EPYC), summing to 1.7 min.", "BoltzTraP2, band interpolation and Boltzmann transport, 3 runs (8 atoms, 4 bands): from 2 s (155 irreducible k-points) to 6 s (1,131 irreducible k-points) on 4 vCPUs (AMD EPYC), summing to 11 s.", "Together these used 28 vCPU-minutes."]}}